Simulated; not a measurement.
{"material": "Pmc2₁ AlGaN₂(010) on Fm-3m TaN(100)", "what": "A dielectric film's permittivity, and the inverse capacitance of its ideal interface, calculated in r²SCAN+rVV10", "check_against_measurements": "The interface capacitance from this method failed its check against measurements, so it is only an ideal, abrupt interface's and shouldn't be taken for a real device's. On six measured capacitors it did worse than guessing, being about 60 m²/F too low for two of amorphous Al₂O₃, for which sapphire stood in, and from 7 too low to 9 too high for the others. The permittivities were far better than guessing, but also missed the bars that were set beforehand: the static one through a few crystals with soft modes, and the electronic one narrowly.", "cell": {"method": "Both lattices are from r²SCAN+rVV10 in VASP, and the electrode is strained to fit the film. This is the pair's smallest fit, whose faces needn't be those that would grow. The learned potential PET-MAD, with D3's dispersion, relaxed 32 placings and chose the endings and how the two lie. r²SCAN+rVV10 in our DFT code then relaxed the stack to 0.01 eV/Å, within any symmetry that it nearly had, and with the electrode's last 3 Å held where that potential left it. The DFT runs have no spin. It wasn't searched for unstable modes, and nothing tests whether the two would react.", "film": {"bulk_lattice_lengths_A": [3.141, 5.435, 5.088], "atoms": 96, "thickness_between_outer_atoms_A": 20.2, "plane_at_the_interface_before_relaxing": "3 N and 3 Ga"}, "electrode": {"bulk_lattice_lengths_A": [4.389, 4.389, 4.389], "atoms": 50, "thickness_between_outer_atoms_A": 9.5, "plane_at_the_interface_before_relaxing": "5 Ta and 5 N", "strain_in_the_plane": "+1.2% and −1.6%"}, "shortest_distance_across": "2.03 Å, from the electrode's Ta to the film's N"}, "warnings": ["The film is one ordered cell that stands in for an alloy, and its face is named on that cell's axes."], "definitions": "The permittivity is along the film's normal. For a film of thickness t, 1/C per area is t/(ε ε₀) plus this one interface's inverse capacitance, and a capacitor's other interface adds its own. t counts from where the film would begin if all its atoms had the density of its middle, and each Å by which that plane is moved into the film adds 11.29/ε m²/F. A negative value only means that the film acts thinner than t. The added oxide thickness is the same quantity in Å of SiO₂. The electrode's imperfect screening is included. A small part of that, the Fermi level's rise within its bands, was worked out from its levels outside the program. Here t counts from 1.16 Å above the electrode's highest atom. Our DFT code's own output counts t from the input's dielectric_boundary, midway between the two sides, and lacks that small part, so it prints another value.", "with_relaxed_ions": {"method": "r²SCAN+rVV10, on 8×2 k-points with 0.15 eV of Gaussian smearing. A charged sheet over the film draws in 3×10¹² electrons per cm², and the values come from a straight line through the potential's change in the film. The ions relax in its field, at 0 K, with the film free along its normal and in shear but clamped in its plane. Constant forces cancel those that the first relaxation left.", "program": "Our DFT code (PAW, 500 eV)", "known_error": "The permittivity was a median of 4% from measurements at room temperature, on 39 crystals, but four of the five measured above 30 came out 18 to 110% too high. The inverse capacitance failed its check, and in trials on about 40 stacks a thicker film, a tighter relaxation or an electrode's finer k-mesh moved it by up to 0.8 m²/F, but for one that then fell into another structure.", "warnings": ["Some of these results are doubtful; see the notes after them."], "errors_from_the_lines_bend_and_any_leak_alone": {"permittivity": 0.2, "inverse_capacitance_m2_per_F": 0.3}, "static_permittivity": 8.76, "inverse_interface_capacitance_m2_per_F": -0.5, "added_oxide_thickness_A": -0.2, "notes_on_the_results": {"warnings": ["The gate stack's results may be inaccurate because the permittivity varies by 2.0% near the middle of the film. Use a thicker film of one material."]}}, "with_frozen_ions": {"method": "r²SCAN+rVV10, on 8×2 k-points with 0.15 eV of Gaussian smearing. A charged sheet over the film draws in 3×10¹² electrons per cm², and the values come from a straight line through the potential's change in the film. The ions are frozen.", "program": "Our DFT code (PAW, 500 eV)", "known_error": "The permittivity was 5% too high on average, against 36 measured crystals. This inverse capacitance wasn't compared with measurements. A k-mesh twice as fine moved it by up to 0.3 m²/F on ten electrodes. VASP repeated it within 0.5 on five of the six stacks that had a value in both codes.", "warnings": ["Some of these results are doubtful; see the notes after them."], "errors_from_the_lines_bend_and_any_leak_alone": {"permittivity": 0.06, "inverse_capacitance_m2_per_F": 0.3}, "electronic_permittivity": 4.75, "inverse_interface_capacitance_m2_per_F": -0.3, "added_oxide_thickness_A": -0.1, "notes_on_the_results": {"warnings": ["The gate stack's results may be inaccurate because the permittivity varies by 1.2% near the middle of the film. Use a thicker film of one material."]}}, "bulk_crystal": {"method": "The dielectric response of the film's bulk crystal in r²SCAN+rVV10, along the film's normal, at 0 K and in a fixed cell", "program": "our DFT code", "known_error": "Against measurements, the electronic value was 5% too high on average (41 crystals). The static one was a median of 5% off (43), but up to 60% too high where a mode is soft, and over three times too high in rutile.", "pressure_at_this_lattice_GPa": -0.4, "static_permittivity": 8.62, "electronic_permittivity": 4.74}, "structure": {"about": "As relaxed above. The first 96 atoms are the film's.", "cell_in_the_plane_A": [[3.141, 0.0], [0.0, 15.263]], "symbols": "Ga N Al N N Al N Ga Ga N Al N N Al N Ga Ga N Al N N Al N Ga Ga N Al N N Al N Ga Ga N Al N N Al N Ga Ga N Al N N Al N Ga Ga N Al N N Al N Ga Ga N Al N N Al N Ga Ga N Al N N Al N Ga Ga N Al N N Al N Ga Ga N Al N N Al N Ga Ga N Al N N Al N Ga Ta N Ta N Ta N Ta N Ta N Ta N Ta N Ta N Ta N Ta N Ta N Ta N Ta N Ta N Ta N Ta N Ta N Ta N Ta N Ta N Ta N Ta N Ta N Ta N Ta N", "positions_A": "3.14 0.14 37.19; 0.00 1.94 37.39; 1.57 2.51 36.63; 1.57 4.40 36.52; 1.57 1.88 34.78; 1.57 0.00 34.70; 3.14 4.49 33.87; 3.14 2.52 33.86; 0.00 -0.01 32.01; 0.00 1.95 31.99; 1.57 2.53 31.12; 1.57 4.42 31.08; 1.57 1.88 29.35; 1.57 -0.01 29.32; 0.00 4.49 28.43; 0.00 2.53 28.42; 0.00 -0.01 26.59; 0.00 1.95 26.57; 1.57 2.53 25.70; 1.57 4.42 25.63; 1.57 1.88 23.94; 1.57 -0.01 23.89; 0.00 4.50 22.96; 0.00 2.54 23.01; 0.00 15.25 21.15; 0.00 1.95 21.18; 1.57 2.55 20.33; 1.57 4.42 20.10; 1.57 1.83 18.63; 1.57 15.23 18.44; 0.00 4.60 17.22; 0.00 2.33 17.65; 3.14 5.23 37.19; 0.00 7.02 37.39; 1.57 7.60 36.63; 1.57 9.49 36.52; 1.57 6.97 34.78; 1.57 5.09 34.70; 3.14 9.58 33.87; 3.14 7.61 33.86; 0.00 5.08 32.01; 0.00 7.04 31.99; 1.57 7.62 31.12; 1.57 9.51 31.08; 1.57 6.97 29.35; 1.57 5.08 29.31; 0.00 9.58 28.44; 0.00 7.62 28.42; 0.00 5.08 26.57; 0.00 7.04 26.57; 1.57 7.62 25.70; 1.57 9.51 25.65; 1.57 6.96 23.93; 1.57 5.08 23.85; 0.00 9.58 23.00; 0.00 7.62 23.01; 3.14 5.08 21.07; 0.00 7.04 21.17; 1.57 7.62 20.31; 1.57 9.51 20.18; 1.57 6.92 18.61; 1.57 5.06 18.24; 3.14 9.52 17.48; 0.00 7.49 17.65; 3.14 10.32 37.19; 0.00 12.11 37.39; 1.57 12.68 36.63; 1.57 14.58 36.52; 1.57 12.06 34.78; 1.57 10.17 34.70; 3.14 14.66 33.87; 3.14 12.70 33.86; 0.00 10.17 32.01; 0.00 12.12 31.99; 1.57 12.71 31.12; 1.57 14.60 31.08; 1.57 12.05 29.35; 1.57 10.16 29.31; 0.00 14.67 28.44; 0.00 12.71 28.42; 0.00 10.17 26.59; 0.00 12.12 26.57; 1.57 12.71 25.69; 1.57 14.60 25.65; 1.57 12.05 23.93; 1.57 10.16 23.88; 0.00 14.67 23.01; 0.00 12.71 23.00; 3.14 10.17 21.14; 0.00 12.12 21.16; 1.57 12.68 20.27; 1.57 14.58 20.20; 1.57 12.04 18.54; 1.57 10.15 18.40; 3.14 14.83 17.44; 0.00 12.58 17.46; 3.14 12.30 6.35; 1.57 10.78 6.00; 1.57 10.79 8.27; 3.14 12.32 8.50; 3.14 12.37 10.75; 1.57 10.79 10.54; 1.57 10.69 12.85; 0.00 12.29 12.77; 0.00 12.21 14.89; 1.57 10.65 15.10; 3.14 9.25 6.35; 1.57 7.73 6.00; 1.57 7.74 8.27; 3.14 9.27 8.50; 3.14 9.20 10.85; 1.57 7.72 10.48; 1.57 7.69 12.82; 0.00 9.17 13.11; 3.14 9.16 15.45; 1.57 7.70 15.00; 3.14 6.20 6.35; 1.57 4.67 6.00; 1.57 4.69 8.27; 3.14 6.22 8.50; 3.14 6.22 10.82; 1.57 4.70 10.46; 1.57 4.64 12.77; 0.00 6.16 13.10; 0.00 6.09 15.40; 1.57 4.65 14.96; 3.14 3.15 6.35; 1.57 1.62 6.00; 1.57 1.63 8.27; 3.14 3.16 8.50; 3.14 3.19 10.84; 1.57 1.67 10.50; 1.57 1.55 12.82; 0.00 3.10 13.08; 0.00 3.19 15.30; 1.57 1.52 15.02; 3.14 0.09 6.35; 1.57 13.83 6.00; 1.57 13.84 8.27; 3.14 0.11 8.50; 3.14 0.13 10.82; 1.57 13.88 10.47; 1.57 13.91 12.81; 0.00 0.09 13.11; 3.14 0.11 15.48; 1.57 13.85 14.97"}, "run_times": ["structure search with the learned potential PET-MAD and D3 (146 atoms): 227 s on 16 vCPUs (AMD EPYC).", "r²SCAN+rVV10 relaxation of the stack in our DFT code (146 atoms): 778 s on 16 vCPUs (AMD EPYC).", "r²SCAN+rVV10 gating of the stack with frozen ions in our DFT code (146 atoms): 687 s on 16 vCPUs (AMD EPYC).", "r²SCAN+rVV10 gating of the stack with relaxed ions in our DFT code (146 atoms): 1,218 s on 32 vCPUs (AMD EPYC).", "r²SCAN+rVV10 dielectric response of the bulk crystal in our DFT code (8 atoms): 27 s on 16 vCPUs (AMD EPYC)."]}